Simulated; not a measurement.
{"formula": "Fr3Hg2F7", "space_group": "I4/mmm", "property": "refractive index and optical absorption", "method": {"name": "r²SCAN by independent particles, moved to HSE06's gap, without excitons, local fields, phonons or spin–orbit coupling", "program": "dft", "known_error": "In our tests on 54 crystals with direct gaps over 1.2 eV, it missed the refractive index measured below the gap by 3% on average, while Abbe numbers were about a quarter too high, and absorption near the edge was often only half the measured."}, "notes": ["If p, d or f levels of Hg form a band edge, spin–orbit coupling mixes them, which can brighten a weak or forbidden transition, though not one that parity forbids.", "The onsets share the error of HSE06's gap. In our tests on 150 semiconductors to which it gave 1 to 4 eV, HSE06 missed the measured gap by 0.3 eV on average, and was up to about 1 eV too narrow in ionic ones.", "The remaining notes are on the crystal's structure and ground state.", "Nearly all the compounds of Fr from which the hull is built are copies of like elements' compounds, so a missing competing phase is likelier than usual.", "The gap of a halide in r²SCAN is typically 25 to 35% too narrow, by our tests.", "With spin–orbit coupling a gap in r²SCAN is usually too narrow, so it needn't be nearer the real one than the gap without."], "caution": "Some of these results are doubtful; see the notes after them.", "structure": {"cell": {"a": 4.649, "c": 24.07}, "sites": [["Fr", "2a", 0, 0, 0], ["Fr", "4e", 0, 0, 0.1842], ["Hg", "4e", 0, 0, 0.4047], ["F", "2b", 0, 0, 0.5], ["F", "4e", 0, 0, 0.3112], ["F", "8g", 0, 0.5, 0.0946]], "relaxed_in": "r²SCAN", "starting_structure": "a guess, made by putting other elements into another crystal's structure, with its cell estimated from like compounds, by learned potentials and a fit to DFT's volumes"}, "values": {"refractive_index_at_long_wavelengths": 1.67, "electronic_permittivity": 2.79, "refractive_index_at_589_nm": 1.7, "birefringence_at_long_wavelengths": 0.004, "birefringence_at_589_nm": 0.003, "abbe_number": 38, "onset_of_direct_absorption_at_1_per_μm_eV": 4.73, "onset_above_band_gap_eV": 1.72, "onset_of_direct_absorption_at_10_per_μm_eV": 5.03, "direct_absorption_at_589_nm_per_μm": 0, "efficiency_of_an_ideal_solar_cell_0.5_μm_thick_by_direct_absorption_percent": 0.0}, "ground_state": {"method": "r²SCAN", "program": "dft", "energy_above_hull_meV_per_atom": 0, "magnetic_order": "none"}, "notes_on_the_results": {"notes": ["Every transition is moved up by 1.25 eV, which makes the least direct gap 4.65 eV, as in HSE06. The band gap in HSE06 is 3.00 eV, and without phonons nothing is absorbed between the two.", "The transition across r²SCAN's least direct gap, at Γ, is forbidden or nearly so: its Kane energy 2|p|²/m is under 0.01 eV. The first transition at that point whose mean Kane energy is 1 eV or more lies 0.29 eV higher.", "The polarisations' onsets lie close together: their spread, from where one reaches 1 per μm to where all do, is 0.06 eV.", "Up to 12 eV, the mean ε₂, smoothed by 0.1 eV, has peaks of 2.0 at 6.1 eV and 1.7 at 6.7 eV.", "Sunlight (AM1.5G) offers 1.8 mA/cm² above the band gap of 3.00 eV, of which a film 500 nm thick on a mirror, with no reflection at its front, absorbs 0.0 by direct transitions. With only the radiative loss of a perfect absorber with that gap, a film's efficiency would be 0.0%. With so indirect a gap a real film also absorbs with a phonon's help, as silicon does, and could be far more efficient.", "Spin–orbit coupling, which is left out, narrows the least direct gap by 0.24 eV, and may move the onsets by as much."]}, "run_times": {"this_property": ["HSE06 single point with band energies (12 atoms, 49 k-points, bands at 6 k-points): 19 s on 32 vCPUs (AMD EPYC).", "r²SCAN single point with independent-particle optics, 2 runs (12 atoms, 72 k-points): 20 s (1 k-point for the optics, 23 empty bands) and 2.0 min (50 empty bands, k·p interpolation between the k-points) on 4 vCPUs (AMD EPYC).", "Together these used 20 vCPU-minutes."]}}